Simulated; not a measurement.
{"material": "amorphous Ba₀.₈Nb₀.₂O₁.₃ on GaN", "family": "amorphous insulators on GaN and silicon carbide", "design": {"channel": "GaN", "host": "Ba", "guest": "Nb", "share": 0.2, "nitrogen": 0}, "what": "one periodic stack of amorphous Ba₀.₈Nb₀.₂O₁.₃ and GaN(0001), with two interfaces", "formula": "Ba32Ga120Nb8H18N120O61", "method": "Quenched from the melt with the learned potential PET-MAD, and partly relaxed in r²SCAN with the channel's inner planes held. The barriers use this stack's line-up, HSE06 edges for the channel, and dielectric-dependent PBE0 edges for the vibrating glass. The channel is two mirrored halves, whose backs are capped with hydrogen and face each other across a gap.", "check_against_measurements": {"summary": "Barriers for holes were compared with 18 photoemission values from three groups, mostly of simple oxides on GaN. A change of insulator within one group's values was 0.63 eV off, against 1.03 eV for predicting no change, but among the metal oxides alone it was hardly better than predicting no change. Barriers for electrons failed the same check (1.6 eV off, no better than no change), and oxynitrides, the interface's own dipole and the other properties are unchecked.", "properties": {"barrier for holes": {"bar": "missed, with an error in a change of 0.63 eV, where 0.5 was allowed and predicting no change gives 1.03", "least_change_taken_as_resolved": "0.65 eV"}}, "failed": {"barrier for electrons": "an error in a change of 1.63 eV, against a bar of 0.50 and 1.60 for predicting no change"}}, "known_limit": "Against 12 measured cases on GaN and SiC, ten of this method's conduction edges were within about 0.8 eV, as often high as low. MgO's was about 3 eV too low, and that of an oxide of Al and Ti 1.5 eV too high. So a change in the barrier for electrons between insulators was no better than predicting none.", "caveats": ["By our own rule, a cell is partly crystallised if its cations' strongest Bragg peak is over half a perfect crystal's. Glassy ones have 0.15 to 0.4 of it, and some lie between.", "The hybrid's gaps of these glasses can miss those of real films by about 2 eV either way. Silica's is 9.9 eV against a measured 8.9 (Afanas'ev and Stesmans, 2000), and MgO's barriers on GaN are 2.3 eV for holes and 0.1 for electrons, against a measured 1.2 and 2.8 (Supardan and colleagues, 2019)."], "quench_ps": 13.8, "partly_crystallised": false, "strongest_bragg_peak_of_the_cations": 0.249, "barriers_ev": {"electrons": 1.671, "holes": -0.224}, "r2scan_gap_at_one_k_point_ev": 1.236, "largest_force_left_ev_angstrom": 0.064, "structure_from_learned_potential": {"lattice_angstrom": [[9.567, 5.524, 0.0], [-9.567, 5.524, 0.0], [0.0, 0.0, 52.999]], "sites_fractional": [["Ga", 0.992, 0.4985, 0.5311], ["Ga", 0.1659, 0.8341, 0.5199], ["Ga", 0.0245, 0.0065, 0.5292], ["Ga", 0.161, 0.3317, 0.5302], ["Ga", 0.3324, 0.6699, 0.5308], ["Ga", 0.3157, 0.1505, 0.5275], ["Ga", 0.4864, 0.4878, 0.5322], ["Ga", 0.6607, 0.8287, 0.5323], ["Ga", 0.5002, 0.9949, 0.5307], ["Ga", 0.668, 0.3301, 0.5311], ["Ga", 0.8289, 0.661, 0.5316], ["Ga", 0.8339, 0.1657, 0.5222], ["N", 0.1617, 0.6629, 0.5172], ["N", 0.3377, 0.998, 0.5157], ["N", 0.1679, 0.1754, 0.5144], ["N", 0.3271, 0.5002, 0.5183], ["N", 0.5005, 0.8317, 0.5172], ["N", 0.4938, 0.3215, 0.5194], ["N", 0.6598, 0.6604, 0.5196], ["N", 0.8414, 0.9978, 0.5206], ["N", 0.664, 0.1617, 0.5171], ["N", 0.8288, 0.498, 0.5172], ["N", 0.9943, 0.8293, 0.5163], ["N", 0.9972, 0.3369, 0.5168], ["Ga", 0.1665, 0.6629, 0.4798], ["Ga", 0.3369, 0.0024, 0.4789], ["Ga", 0.1669, 0.1685, 0.479], ["Ga", 0.3333, 0.5001, 0.4813], ["Ga", 0.5, 0.8328, 0.4808], ["Ga", 0.5, 0.333, 0.4815], ["Ga", 0.6651, 0.6651, 0.482], ["Ga", 0.8336, 0.9968, 0.4805], ["Ga", 0.6641, 0.1666, 0.4799], ["Ga", 0.833, 0.5001, 0.4809], ["Ga", 0.9958, 0.8319, 0.4793], ["Ga", 0.0023, 0.3362, 0.4798], ["N", 0.0, 0.5, 0.4683], ["N", 0.1667, 0.8333, 0.4683], ["N", 0.0, 0.0, 0.4683], ["N", 0.1667, 0.3333, 0.4683], ["N", 0.3333, 0.6667, 0.4683], ["N", 0.3333, 0.1667, 0.4683], ["N", 0.5, 0.5, 0.4683], ["N", 0.6667, 0.8333, 0.4683], ["N", 0.5, 0.0, 0.4683], ["N", 0.6667, 0.3333, 0.4683], ["N", 0.8333, 0.6667, 0.4683], ["N", 0.8333, 0.1667, 0.4683], ["Ga", 0.0, 0.5, 0.4314], ["Ga", 0.1667, 0.8333, 0.4314], ["Ga", 0.0, 0.0, 0.4314], ["Ga", 0.1667, 0.3333, 0.4314], ["Ga", 0.3333, 0.6667, 0.4314], ["Ga", 0.3333, 0.1667, 0.4314], ["Ga", 0.5, 0.5, 0.4314], ["Ga", 0.6667, 0.8333, 0.4314], ["Ga", 0.5, 0.0, 0.4314], ["Ga", 0.6667, 0.3333, 0.4314], ["Ga", 0.8333, 0.6667, 0.4314], ["Ga", 0.8333, 0.1667, 0.4314], ["N", 0.1667, 0.6667, 0.4193], ["N", 0.3333, 1.0, 0.4193], ["N", 0.1667, 0.1667, 0.4193], ["N", 0.3333, 0.5, 0.4193], ["N", 0.5, 0.8333, 0.4193], ["N", 0.5, 0.3333, 0.4193], ["N", 0.6667, 0.6667, 0.4193], ["N", 0.8333, 1.0, 0.4193], ["N", 0.6667, 0.1667, 0.4193], ["N", 0.8333, 0.5, 0.4193], ["N", 0.0, 0.8333, 0.4193], ["N", 1.0, 0.3333, 0.4193], ["Ga", 0.1667, 0.6667, 0.3824], ["Ga", 0.3333, 1.0, 0.3824], ["Ga", 0.1667, 0.1667, 0.3824], ["Ga", 0.3333, 0.5, 0.3824], ["Ga", 0.5, 0.8333, 0.3824], ["Ga", 0.5, 0.3333, 0.3824], ["Ga", 0.6667, 0.6667, 0.3824], ["Ga", 0.8333, 1.0, 0.3824], ["Ga", 0.6667, 0.1667, 0.3824], ["Ga", 0.8333, 0.5, 0.3824], ["Ga", 0.0, 0.8333, 0.3824], ["Ga", 1.0, 0.3333, 0.3824], ["N", 0.0, 0.5, 0.3703], ["N", 0.1667, 0.8333, 0.3703], ["N", 0.0, 0.0, 0.3703], ["N", 0.1667, 0.3333, 0.3703], ["N", 0.3333, 0.6667, 0.3703], ["N", 0.3333, 0.1667, 0.3703], ["N", 0.5, 0.5, 0.3703], ["N", 0.6667, 0.8333, 0.3703], ["N", 0.5, 0.0, 0.3703], ["N", 0.6667, 0.3333, 0.3703], ["N", 0.8333, 0.6667, 0.3703], ["N", 0.8333, 0.1667, 0.3703], ["Ga", 0.0, 0.5, 0.3334], ["Ga", 0.1667, 0.8333, 0.3334], ["Ga", 0.0, 0.0, 0.3334], ["Ga", 0.1667, 0.3333, 0.3334], ["Ga", 0.3333, 0.6667, 0.3334], ["Ga", 0.3333, 0.1667, 0.3334], ["Ga", 0.5, 0.5, 0.3334], ["Ga", 0.6667, 0.8333, 0.3334], ["Ga", 0.5, 0.0, 0.3334], ["Ga", 0.6667, 0.3333, 0.3334], ["Ga", 0.8333, 0.6667, 0.3334], ["Ga", 0.8333, 0.1667, 0.3334], ["N", 0.1667, 0.6667, 0.3213], ["N", 0.3333, 1.0, 0.3213], ["N", 0.1667, 0.1667, 0.3213], ["N", 0.3333, 0.5, 0.3213], ["N", 0.5, 0.8333, 0.3213], ["N", 0.5, 0.3333, 0.3213], ["N", 0.6667, 0.6667, 0.3213], ["N", 0.8333, 1.0, 0.3213], ["N", 0.6667, 0.1667, 0.3213], ["N", 0.8333, 0.5, 0.3213], ["N", 0.0, 0.8333, 0.3213], ["N", 1.0, 0.3333, 0.3213], ["H", 0.3333, 1.0, 0.3021], ["H", 0.1667, 0.1667, 0.3021], ["H", 0.3333, 0.5, 0.3021], ["H", 0.5, 0.8333, 0.3021], ["H", 0.6667, 0.6667, 0.3021], ["H", 0.6667, 0.1667, 0.3021], ["H", 0.8333, 0.5, 0.3021], ["H", 0.0, 0.8333, 0.3021], ["H", 1.0, 0.3333, 0.3021], ["Ga", 0.0032, 0.5004, 0.0003], ["Ga", 0.1717, 0.834, 0.0009], ["Ga", 0.995, 0.9983, 0.9994], ["Ga", 0.1676, 0.331, 0.0002], ["Ga", 0.3518, 0.6685, 0.0029], ["Ga", 0.3325, 0.1642, 0.9997], ["Ga", 0.5004, 0.5134, 0.9953], ["Ga", 0.6425, 0.8199, 0.9998], ["Ga", 0.5044, 0.0028, 0.9994], ["Ga", 0.6655, 0.3354, 0.0063], ["Ga", 0.8324, 0.6667, 0.0007], ["Ga", 0.8369, 0.1699, 0.9994], ["N", 0.1748, 0.6667, 0.0111], ["N", 0.3362, 0.0012, 0.0119], ["N", 0.164, 0.1621, 0.0114], ["N", 0.3334, 0.4928, 0.0127], ["N", 0.4993, 0.8428, 0.0156], ["N", 0.4979, 0.3362, 0.0115], ["N", 0.667, 0.6659, 0.0116], ["N", 0.8232, 0.993, 0.0099], ["N", 0.6707, 0.1708, 0.0122], ["N", 0.8359, 0.5019, 0.0122], ["N", 0.002, 0.8333, 0.012], ["N", 0.0028, 0.3344, 0.0129], ["Ga", 0.1684, 0.667, 0.0488], ["Ga", 0.3345, 0.0003, 0.0488], ["Ga", 0.1662, 0.166, 0.0487], ["Ga", 0.3337, 0.4982, 0.0491], ["Ga", 0.5006, 0.835, 0.0507], ["Ga", 0.4977, 0.3343, 0.0488], ["Ga", 0.6656, 0.6659, 0.0485], ["Ga", 0.8313, 0.9984, 0.048], ["Ga", 0.667, 0.1651, 0.0494], ["Ga", 0.8352, 0.5016, 0.0497], ["Ga", 0.0005, 0.8339, 0.0489], ["Ga", 0.0007, 0.3334, 0.0491], ["N", 0.0, 0.5, 0.0611], ["N", 0.1667, 0.8333, 0.0611], ["N", 0.0, 0.0, 0.0611], ["N", 0.1667, 0.3333, 0.0611], ["N", 0.3333, 0.6667, 0.0611], ["N", 0.3333, 0.1667, 0.0611], ["N", 0.5, 0.5, 0.0611], ["N", 0.6667, 0.8333, 0.0611], ["N", 0.5, 0.0, 0.0611], ["N", 0.6667, 0.3333, 0.0611], ["N", 0.8333, 0.6667, 0.0611], ["N", 0.8333, 0.1667, 0.0611], ["Ga", 0.0, 0.5, 0.098], ["Ga", 0.1667, 0.8333, 0.098], ["Ga", 0.0, 0.0, 0.098], ["Ga", 0.1667, 0.3333, 0.098], ["Ga", 0.3333, 0.6667, 0.098], ["Ga", 0.3333, 0.1667, 0.098], ["Ga", 0.5, 0.5, 0.098], ["Ga", 0.6667, 0.8333, 0.098], ["Ga", 0.5, 0.0, 0.098], ["Ga", 0.6667, 0.3333, 0.098], ["Ga", 0.8333, 0.6667, 0.098], ["Ga", 0.8333, 0.1667, 0.098], ["N", 0.1667, 0.6667, 0.1101], ["N", 0.3333, 1.0, 0.1101], ["N", 0.1667, 0.1667, 0.1101], ["N", 0.3333, 0.5, 0.1101], ["N", 0.5, 0.8333, 0.1101], ["N", 0.5, 0.3333, 0.1101], ["N", 0.6667, 0.6667, 0.1101], ["N", 0.8333, 1.0, 0.1101], ["N", 0.6667, 0.1667, 0.1101], ["N", 0.8333, 0.5, 0.1101], ["N", 0.0, 0.8333, 0.1101], ["N", 1.0, 0.3333, 0.1101], ["Ga", 0.1667, 0.6667, 0.147], ["Ga", 0.3333, 1.0, 0.147], ["Ga", 0.1667, 0.1667, 0.147], ["Ga", 0.3333, 0.5, 0.147], ["Ga", 0.5, 0.8333, 0.147], ["Ga", 0.5, 0.3333, 0.147], ["Ga", 0.6667, 0.6667, 0.147], ["Ga", 0.8333, 1.0, 0.147], ["Ga", 0.6667, 0.1667, 0.147], ["Ga", 0.8333, 0.5, 0.147], ["Ga", 0.0, 0.8333, 0.147], ["Ga", 1.0, 0.3333, 0.147], ["N", 0.0, 0.5, 0.1591], ["N", 0.1667, 0.8333, 0.1591], ["N", 0.0, 0.0, 0.1591], ["N", 0.1667, 0.3333, 0.1591], ["N", 0.3333, 0.6667, 0.1591], ["N", 0.3333, 0.1667, 0.1591], ["N", 0.5, 0.5, 0.1591], ["N", 0.6667, 0.8333, 0.1591], ["N", 0.5, 0.0, 0.1591], ["N", 0.6667, 0.3333, 0.1591], ["N", 0.8333, 0.6667, 0.1591], ["N", 0.8333, 0.1667, 0.1591], ["Ga", 0.0, 0.5, 0.196], ["Ga", 0.1667, 0.8333, 0.196], ["Ga", 0.0, 0.0, 0.196], ["Ga", 0.1667, 0.3333, 0.196], ["Ga", 0.3333, 0.6667, 0.196], ["Ga", 0.3333, 0.1667, 0.196], ["Ga", 0.5, 0.5, 0.196], ["Ga", 0.6667, 0.8333, 0.196], ["Ga", 0.5, 0.0, 0.196], ["Ga", 0.6667, 0.3333, 0.196], ["Ga", 0.8333, 0.6667, 0.196], ["Ga", 0.8333, 0.1667, 0.196], ["N", 0.1667, 0.6667, 0.2081], ["N", 0.3333, 1.0, 0.2081], ["N", 0.1667, 0.1667, 0.2081], ["N", 0.3333, 0.5, 0.2081], ["N", 0.5, 0.8333, 0.2081], ["N", 0.5, 0.3333, 0.2081], ["N", 0.6667, 0.6667, 0.2081], ["N", 0.8333, 1.0, 0.2081], ["N", 0.6667, 0.1667, 0.2081], ["N", 0.8333, 0.5, 0.2081], ["N", 0.0, 0.8333, 0.2081], ["N", 1.0, 0.3333, 0.2081], ["H", 0.3333, 1.0, 0.2273], ["H", 0.1667, 0.1667, 0.2273], ["H", 0.3333, 0.5, 0.2273], ["H", 0.5, 0.8333, 0.2273], ["H", 0.6667, 0.6667, 0.2273], ["H", 0.6667, 0.1667, 0.2273], ["H", 0.8333, 0.5, 0.2273], ["H", 0.0, 0.8333, 0.2273], ["H", 1.0, 0.3333, 0.2273], ["Nb", 0.0006, 0.8265, 0.9515], ["O", 0.5252, 0.4606, 0.963], ["O", 0.485, 0.739, 0.8971], ["O", 0.3221, 0.7004, 0.5644], ["Ba", 0.6422, 1.0, 0.8043], ["O", 0.533, 0.0235, 0.8916], ["Nb", 0.4375, 0.847, 0.8775], ["Ba", 0.6444, 0.6801, 0.7691], ["O", 0.2155, 0.4188, 0.8531], ["O", 0.3404, 0.8704, 0.6087], ["Ba", 0.1914, 0.429, 0.7702], ["O", 0.4433, 0.6778, 0.6077], ["O", 0.6456, 0.4758, 0.7999], ["Nb", 0.505, 0.3053, 0.8184], ["Ba", 0.6017, 0.0927, 0.7008], ["O", 0.0436, 0.9296, 0.827], ["O", 0.3981, 0.3049, 0.9125], ["Ba", 0.0283, 0.6638, 0.7688], ["O", 0.5352, 0.9876, 0.9666], ["O", 0.1938, 0.6205, 0.7418], ["O", 0.1893, 0.5219, 0.659], ["Ba", 0.9203, 0.1298, 0.7393], ["O", 0.1709, 0.0304, 0.5537], ["O", 0.9765, 0.5996, 0.6124], ["Nb", 0.4719, 0.3011, 0.9438], ["O", 0.6455, 0.8428, 0.5665], ["O", 0.6338, 0.6129, 0.6757], ["O", 0.082, 0.1835, 0.6153], ["Nb", 0.9287, 0.9493, 0.8038], ["O", 0.5799, 0.2619, 0.674], ["Ba", 0.8206, 0.6189, 0.8371], ["O", 0.4031, 0.1527, 0.8434], ["O", 0.6299, 0.9661, 0.611], ["O", 0.4188, 0.6525, 0.7853], ["O", 0.4477, 0.451, 0.5655], ["Ba", 0.186, 0.4886, 0.5944], ["O", 1.0, 0.4993, 0.9655], ["O", 0.8464, 0.674, 0.9656], ["O", 0.9676, 0.6451, 0.6855], ["Ba", 0.4667, 0.691, 0.6569], ["Ba", 0.0038, 0.2695, 0.6522], ["Ba", 0.8262, 0.7336, 0.7056], ["Ba", 0.5287, 0.0939, 0.6347], ["O", 0.8786, 0.2098, 0.9662], ["Nb", 0.478, 0.847, 0.59], ["O", 0.0248, 0.6081, 0.815], ["O", 0.6223, 0.2856, 0.9338], ["O", 0.2095, 0.2702, 0.7395], ["Ba", 0.4452, 0.5915, 0.8292], ["O", 0.9493, 0.1259, 0.8092], ["O", 0.8615, 0.3075, 0.6101], ["O", 0.553, 0.4317, 0.8473], ["Ba", 0.6974, 0.3411, 0.7613], ["O", 0.3399, 0.2873, 0.8049], ["O", 0.2471, 0.7674, 0.8813], ["O", 0.9952, 0.8021, 0.9179], ["O", 0.4459, 0.9041, 0.6682], ["Ba", 0.1925, 0.1804, 0.8483], ["O", 0.4859, 0.1736, 0.7348], ["Ba", 0.24, 0.8549, 0.8258], ["O", 0.491, 0.9888, 0.5647], ["Nb", 0.8359, 0.4394, 0.5924], ["Ba", 0.2798, 0.113, 0.7634], ["O", 0.9637, 0.9086, 0.7715], ["O", 0.487, 0.6906, 0.9769], ["O", 0.2553, 0.8753, 0.7796], ["Ba", 0.407, 0.8284, 0.752], ["Ba", 0.6414, 0.631, 0.5913], ["O", 0.6818, 0.4302, 0.6092], ["Ba", 0.4723, 0.3625, 0.7077], ["O", 0.9494, 0.3028, 0.918], ["Ba", 0.3157, 0.4726, 0.8984], ["Ba", 0.7075, 0.0954, 0.9314], ["Ba", 0.0345, 0.4739, 0.7082], ["Ba", 0.8683, 0.1015, 0.5869], ["O", 0.4715, 0.8407, 0.8428], ["O", 0.1609, 0.8278, 0.9652], ["O", 0.576, 0.1981, 0.8024], ["Ba", 0.354, 0.7815, 0.9431], ["O", 0.9292, 0.3531, 0.7544], ["O", 0.173, 0.3377, 0.9652], ["O", 0.7197, 0.3326, 0.5638], ["O", 0.845, 0.4485, 0.8662], ["Nb", 0.0419, 0.3735, 0.9485], ["Ba", 0.1186, 0.782, 0.5793], ["Ba", 0.7547, 0.4888, 0.6559], ["O", 0.8539, 0.67, 0.5655], ["O", 0.8729, 0.193, 0.6953], ["Ba", 0.1699, 0.7327, 0.6533], ["O", 0.6855, 0.9428, 0.7619], ["O", 0.1852, 0.5324, 0.929], ["Ba", 0.9863, 0.3915, 0.8359], ["O", 0.6911, 0.5409, 0.7346], ["O", 0.1137, 0.281, 0.5629], ["Ba", 0.5855, 0.2776, 0.8817], ["O", 0.3499, 0.1561, 0.9649], ["Ba", 0.2762, 0.2213, 0.5886], ["O", 0.9927, 0.9806, 0.9641], ["O", 0.7494, 0.8149, 0.8134], ["O", 0.0023, 0.5114, 0.5656], ["Ba", 0.9963, 0.5721, 0.903]]}, "structure_after_r2scan": {"lattice_angstrom": [[9.567, 5.524, 0.0], [-9.567, 5.524, 0.0], [0.0, 0.0, 52.999]], "sites_fractional": [["Ga", 0.9922, 0.4994, 0.5312], ["Ga", 0.1667, 0.8349, 0.5203], ["Ga", 0.0249, 0.008, 0.5295], ["Ga", 0.1617, 0.333, 0.5305], ["Ga", 0.3334, 0.6716, 0.531], ["Ga", 0.3164, 0.1519, 0.528], ["Ga", 0.4882, 0.4902, 0.5322], ["Ga", 0.6615, 0.8304, 0.5324], ["Ga", 0.5013, 0.9964, 0.5307], ["Ga", 0.6694, 0.3312, 0.5309], ["Ga", 0.8295, 0.6635, 0.5313], ["Ga", 0.8342, 0.1674, 0.5232], ["N", 0.1623, 0.6639, 0.5171], ["N", 0.3379, 0.9992, 0.5159], ["N", 0.1687, 0.1764, 0.5146], ["N", 0.3281, 0.5015, 0.5184], ["N", 0.5012, 0.8332, 0.5171], ["N", 0.4947, 0.3227, 0.5194], ["N", 0.6604, 0.6622, 0.5193], ["N", 0.8419, 0.9993, 0.5203], ["N", 0.6647, 0.1627, 0.5168], ["N", 0.8299, 0.4999, 0.5171], ["N", 0.9961, 0.8316, 0.5163], ["N", 0.9977, 0.3377, 0.517], ["Ga", 0.1664, 0.6631, 0.48], ["Ga", 0.337, 0.0026, 0.4792], ["Ga", 0.167, 0.1687, 0.4792], ["Ga", 0.3332, 0.5002, 0.4816], ["Ga", 0.5001, 0.8329, 0.481], ["Ga", 0.4999, 0.3329, 0.4817], ["Ga", 0.6649, 0.6654, 0.482], ["Ga", 0.8339, 0.9973, 0.481], ["Ga", 0.6645, 0.1665, 0.4801], ["Ga", 0.8332, 0.5003, 0.481], ["Ga", 0.9961, 0.8322, 0.4795], ["Ga", 0.0021, 0.336, 0.4801], ["N", 0.0, 0.5, 0.4683], ["N", 0.1667, 0.8333, 0.4683], ["N", 0.0, 0.0, 0.4683], ["N", 0.1667, 0.3333, 0.4683], ["N", 0.3333, 0.6667, 0.4683], ["N", 0.3333, 0.1667, 0.4683], ["N", 0.5, 0.5, 0.4683], ["N", 0.6667, 0.8333, 0.4683], ["N", 0.5, 0.0, 0.4683], ["N", 0.6667, 0.3333, 0.4683], ["N", 0.8333, 0.6667, 0.4683], ["N", 0.8333, 0.1667, 0.4683], ["Ga", 0.0, 0.5, 0.4314], ["Ga", 0.1667, 0.8333, 0.4314], ["Ga", 0.0, 0.0, 0.4314], ["Ga", 0.1667, 0.3333, 0.4314], ["Ga", 0.3333, 0.6667, 0.4314], ["Ga", 0.3333, 0.1667, 0.4314], ["Ga", 0.5, 0.5, 0.4314], ["Ga", 0.6667, 0.8333, 0.4314], ["Ga", 0.5, 0.0, 0.4314], ["Ga", 0.6667, 0.3333, 0.4314], ["Ga", 0.8333, 0.6667, 0.4314], ["Ga", 0.8333, 0.1667, 0.4314], ["N", 0.1667, 0.6667, 0.4193], ["N", 0.3333, 1.0, 0.4193], ["N", 0.1667, 0.1667, 0.4193], ["N", 0.3333, 0.5, 0.4193], ["N", 0.5, 0.8333, 0.4193], ["N", 0.5, 0.3333, 0.4193], ["N", 0.6667, 0.6667, 0.4193], ["N", 0.8333, 1.0, 0.4193], ["N", 0.6667, 0.1667, 0.4193], ["N", 0.8333, 0.5, 0.4193], ["N", 0.0, 0.8333, 0.4193], ["N", 1.0, 0.3333, 0.4193], ["Ga", 0.1667, 0.6667, 0.3824], ["Ga", 0.3333, 1.0, 0.3824], ["Ga", 0.1667, 0.1667, 0.3824], ["Ga", 0.3333, 0.5, 0.3824], ["Ga", 0.5, 0.8333, 0.3824], ["Ga", 0.5, 0.3333, 0.3824], ["Ga", 0.6667, 0.6667, 0.3824], ["Ga", 0.8333, 1.0, 0.3824], ["Ga", 0.6667, 0.1667, 0.3824], ["Ga", 0.8333, 0.5, 0.3824], ["Ga", 0.0, 0.8333, 0.3824], ["Ga", 1.0, 0.3333, 0.3824], ["N", 0.0, 0.5, 0.3703], ["N", 0.1667, 0.8333, 0.3703], ["N", 0.0, 0.0, 0.3703], ["N", 0.1667, 0.3333, 0.3703], ["N", 0.3333, 0.6667, 0.3703], ["N", 0.3333, 0.1667, 0.3703], ["N", 0.5, 0.5, 0.3703], ["N", 0.6667, 0.8333, 0.3703], ["N", 0.5, 0.0, 0.3703], ["N", 0.6667, 0.3333, 0.3703], ["N", 0.8333, 0.6667, 0.3703], ["N", 0.8333, 0.1667, 0.3703], ["Ga", 0.0, 0.5, 0.3334], ["Ga", 0.1667, 0.8333, 0.3334], ["Ga", 0.0, 0.0, 0.3334], ["Ga", 0.1667, 0.3333, 0.3334], ["Ga", 0.3333, 0.6667, 0.3334], ["Ga", 0.3333, 0.1667, 0.3334], ["Ga", 0.5, 0.5, 0.3334], ["Ga", 0.6667, 0.8333, 0.3334], ["Ga", 0.5, 0.0, 0.3334], ["Ga", 0.6667, 0.3333, 0.3334], ["Ga", 0.8333, 0.6667, 0.3334], ["Ga", 0.8333, 0.1667, 0.3334], ["N", 0.1667, 0.6667, 0.3213], ["N", 0.3333, 1.0, 0.3213], ["N", 0.1667, 0.1667, 0.3213], ["N", 0.3333, 0.5, 0.3213], ["N", 0.5, 0.8333, 0.3213], ["N", 0.5, 0.3333, 0.3213], ["N", 0.6667, 0.6667, 0.3213], ["N", 0.8333, 1.0, 0.3213], ["N", 0.6667, 0.1667, 0.3213], ["N", 0.8333, 0.5, 0.3213], ["N", 0.0, 0.8333, 0.3213], ["N", 1.0, 0.3333, 0.3213], ["H", 0.3333, 1.0, 0.3021], ["H", 0.1667, 0.1667, 0.3021], ["H", 0.3333, 0.5, 0.3021], ["H", 0.5, 0.8333, 0.3021], ["H", 0.6667, 0.6667, 0.3021], ["H", 0.6667, 0.1667, 0.3021], ["H", 0.8333, 0.5, 0.3021], ["H", 0.0, 0.8333, 0.3021], ["H", 1.0, 0.3333, 0.3021], ["Ga", 0.0056, 0.5025, 0.0001], ["Ga", 0.1722, 0.8355, 0.0008], ["Ga", 0.9958, 0.9997, 0.9988], ["Ga", 0.1677, 0.3332, 0.9994], ["Ga", 0.3534, 0.6716, 0.0023], ["Ga", 0.3327, 0.1658, 0.999], ["Ga", 0.5012, 0.5092, 0.9967], ["Ga", 0.6422, 0.8221, 0.9991], ["Ga", 0.5052, 0.0048, 0.9994], ["Ga", 0.6672, 0.3365, 0.0058], ["Ga", 0.8324, 0.6679, 0.0006], ["Ga", 0.8386, 0.1731, 0.9984], ["N", 0.1764, 0.6689, 0.0113], ["N", 0.3367, 0.0036, 0.0118], ["N", 0.1646, 0.1644, 0.0111], ["N", 0.3346, 0.4952, 0.0124], ["N", 0.5006, 0.8451, 0.0157], ["N", 0.499, 0.3361, 0.0117], ["N", 0.6666, 0.6678, 0.0116], ["N", 0.8244, 0.9954, 0.0094], ["N", 0.6724, 0.1725, 0.0121], ["N", 0.8374, 0.5032, 0.0121], ["N", 0.0023, 0.8347, 0.012], ["N", 0.004, 0.3362, 0.0127], ["Ga", 0.1688, 0.6673, 0.0486], ["Ga", 0.3346, 0.0007, 0.0486], ["Ga", 0.1662, 0.1663, 0.0483], ["Ga", 0.3334, 0.4984, 0.0489], ["Ga", 0.5006, 0.8351, 0.0506], ["Ga", 0.4978, 0.3339, 0.0489], ["Ga", 0.6658, 0.6666, 0.0485], ["Ga", 0.8312, 0.9987, 0.0475], ["Ga", 0.6673, 0.1653, 0.0491], ["Ga", 0.8353, 0.5017, 0.0495], ["Ga", 0.0007, 0.8344, 0.0487], ["Ga", 0.0008, 0.3334, 0.0488], ["N", 0.0, 0.5, 0.0611], ["N", 0.1667, 0.8333, 0.0611], ["N", 0.0, 0.0, 0.0611], ["N", 0.1667, 0.3333, 0.0611], ["N", 0.3333, 0.6667, 0.0611], ["N", 0.3333, 0.1667, 0.0611], ["N", 0.5, 0.5, 0.0611], ["N", 0.6667, 0.8333, 0.0611], ["N", 0.5, 0.0, 0.0611], ["N", 0.6667, 0.3333, 0.0611], ["N", 0.8333, 0.6667, 0.0611], ["N", 0.8333, 0.1667, 0.0611], ["Ga", 0.0, 0.5, 0.098], ["Ga", 0.1667, 0.8333, 0.098], ["Ga", 0.0, 0.0, 0.098], ["Ga", 0.1667, 0.3333, 0.098], ["Ga", 0.3333, 0.6667, 0.098], ["Ga", 0.3333, 0.1667, 0.098], ["Ga", 0.5, 0.5, 0.098], ["Ga", 0.6667, 0.8333, 0.098], ["Ga", 0.5, 0.0, 0.098], ["Ga", 0.6667, 0.3333, 0.098], ["Ga", 0.8333, 0.6667, 0.098], ["Ga", 0.8333, 0.1667, 0.098], ["N", 0.1667, 0.6667, 0.1101], ["N", 0.3333, 1.0, 0.1101], ["N", 0.1667, 0.1667, 0.1101], ["N", 0.3333, 0.5, 0.1101], ["N", 0.5, 0.8333, 0.1101], ["N", 0.5, 0.3333, 0.1101], ["N", 0.6667, 0.6667, 0.1101], ["N", 0.8333, 1.0, 0.1101], ["N", 0.6667, 0.1667, 0.1101], ["N", 0.8333, 0.5, 0.1101], ["N", 0.0, 0.8333, 0.1101], ["N", 1.0, 0.3333, 0.1101], ["Ga", 0.1667, 0.6667, 0.147], ["Ga", 0.3333, 1.0, 0.147], ["Ga", 0.1667, 0.1667, 0.147], ["Ga", 0.3333, 0.5, 0.147], ["Ga", 0.5, 0.8333, 0.147], ["Ga", 0.5, 0.3333, 0.147], ["Ga", 0.6667, 0.6667, 0.147], ["Ga", 0.8333, 1.0, 0.147], ["Ga", 0.6667, 0.1667, 0.147], ["Ga", 0.8333, 0.5, 0.147], ["Ga", 0.0, 0.8333, 0.147], ["Ga", 1.0, 0.3333, 0.147], ["N", 0.0, 0.5, 0.1591], ["N", 0.1667, 0.8333, 0.1591], ["N", 0.0, 0.0, 0.1591], ["N", 0.1667, 0.3333, 0.1591], ["N", 0.3333, 0.6667, 0.1591], ["N", 0.3333, 0.1667, 0.1591], ["N", 0.5, 0.5, 0.1591], ["N", 0.6667, 0.8333, 0.1591], ["N", 0.5, 0.0, 0.1591], ["N", 0.6667, 0.3333, 0.1591], ["N", 0.8333, 0.6667, 0.1591], ["N", 0.8333, 0.1667, 0.1591], ["Ga", 0.0, 0.5, 0.196], ["Ga", 0.1667, 0.8333, 0.196], ["Ga", 0.0, 0.0, 0.196], ["Ga", 0.1667, 0.3333, 0.196], ["Ga", 0.3333, 0.6667, 0.196], ["Ga", 0.3333, 0.1667, 0.196], ["Ga", 0.5, 0.5, 0.196], ["Ga", 0.6667, 0.8333, 0.196], ["Ga", 0.5, 0.0, 0.196], ["Ga", 0.6667, 0.3333, 0.196], ["Ga", 0.8333, 0.6667, 0.196], ["Ga", 0.8333, 0.1667, 0.196], ["N", 0.1667, 0.6667, 0.2081], ["N", 0.3333, 1.0, 0.2081], ["N", 0.1667, 0.1667, 0.2081], ["N", 0.3333, 0.5, 0.2081], ["N", 0.5, 0.8333, 0.2081], ["N", 0.5, 0.3333, 0.2081], ["N", 0.6667, 0.6667, 0.2081], ["N", 0.8333, 1.0, 0.2081], ["N", 0.6667, 0.1667, 0.2081], ["N", 0.8333, 0.5, 0.2081], ["N", 0.0, 0.8333, 0.2081], ["N", 1.0, 0.3333, 0.2081], ["H", 0.3333, 1.0, 0.2273], ["H", 0.1667, 0.1667, 0.2273], ["H", 0.3333, 0.5, 0.2273], ["H", 0.5, 0.8333, 0.2273], ["H", 0.6667, 0.6667, 0.2273], ["H", 0.6667, 0.1667, 0.2273], ["H", 0.8333, 0.5, 0.2273], ["H", 0.0, 0.8333, 0.2273], ["H", 1.0, 0.3333, 0.2273], ["Nb", 0.0002, 0.8236, 0.9516], ["O", 0.5235, 0.4707, 0.9637], ["O", 0.4921, 0.7865, 0.8974], ["O", 0.3215, 0.7053, 0.5641], ["Ba", 0.6507, 0.0455, 0.8019], ["O", 0.5337, 0.0672, 0.8896], ["Nb", 0.4436, 0.89, 0.8763], ["Ba", 0.6639, 0.7327, 0.7664], ["O", 0.2249, 0.4715, 0.8512], ["O", 0.3429, 0.874, 0.608], ["Ba", 0.2206, 0.4849, 0.766], ["O", 0.4462, 0.6821, 0.6064], ["O", 0.664, 0.5272, 0.798], ["Nb", 0.5188, 0.3591, 0.816], ["Ba", 0.6126, 0.1339, 0.6985], ["O", 0.0559, 0.9766, 0.8248], ["O", 0.3973, 0.3315, 0.9119], ["Ba", 0.0464, 0.7114, 0.766], ["O", 0.5339, 0.9962, 0.9664], ["O", 0.2156, 0.672, 0.7383], ["O", 0.2017, 0.5585, 0.6578], ["Ba", 0.9356, 0.177, 0.7388], ["O", 0.1711, 0.0337, 0.5541], ["O", 0.9676, 0.604, 0.6114], ["Nb", 0.4642, 0.3151, 0.9431], ["O", 0.6485, 0.8456, 0.5664], ["O", 0.6472, 0.6486, 0.6723], ["O", 0.0925, 0.2056, 0.6165], ["Nb", 0.9402, 0.9967, 0.8019], ["O", 0.5884, 0.2924, 0.6696], ["Ba", 0.8355, 0.6669, 0.8352], ["O", 0.4149, 0.2068, 0.8409], ["O", 0.6316, 0.968, 0.6114], ["O", 0.4406, 0.7118, 0.783], ["O", 0.4537, 0.4555, 0.5655], ["Ba", 0.188, 0.496, 0.596], ["O", 0.0153, 0.512, 0.9655], ["O", 0.8462, 0.6715, 0.9659], ["O", 0.9769, 0.6805, 0.6838], ["Ba", 0.4836, 0.7322, 0.6549], ["Ba", 0.0192, 0.3024, 0.6535], ["Ba", 0.8386, 0.7741, 0.7024], ["Ba", 0.5449, 0.126, 0.6316], ["O", 0.8789, 0.2202, 0.9654], ["Nb", 0.4813, 0.8527, 0.5897], ["O", 0.0415, 0.663, 0.8125], ["O", 0.6152, 0.3027, 0.9332], ["O", 0.2385, 0.3221, 0.7356], ["Ba", 0.4598, 0.6441, 0.8263], ["O", 0.9634, 0.1738, 0.8075], ["O", 0.8647, 0.3119, 0.6101], ["O", 0.5649, 0.4848, 0.8456], ["Ba", 0.7117, 0.3893, 0.7587], ["O", 0.3565, 0.3473, 0.8024], ["O", 0.2525, 0.8063, 0.8782], ["O", 0.9947, 0.7966, 0.9182], ["O", 0.4528, 0.9404, 0.6669], ["Ba", 0.2017, 0.2333, 0.8441], ["O", 0.5001, 0.2178, 0.7324], ["Ba", 0.2562, 0.9068, 0.8234], ["O", 0.4961, 0.9959, 0.5645], ["Nb", 0.836, 0.4405, 0.5921], ["Ba", 0.2978, 0.1613, 0.7616], ["O", 0.9745, 0.9582, 0.7694], ["O", 0.4872, 0.7037, 0.9759], ["O", 0.2704, 0.9247, 0.7771], ["Ba", 0.4257, 0.8847, 0.7491], ["Ba", 0.6452, 0.6358, 0.5918], ["O", 0.6758, 0.4217, 0.6079], ["Ba", 0.4812, 0.4037, 0.7051], ["O", 0.943, 0.3173, 0.9174], ["Ba", 0.3455, 0.5153, 0.8943], ["Ba", 0.6998, 0.118, 0.9303], ["Ba", 0.0497, 0.5171, 0.7065], ["Ba", 0.8756, 0.1066, 0.5888], ["O", 0.4879, 0.8887, 0.8421], ["O", 0.1627, 0.8303, 0.9654], ["O", 0.5789, 0.2449, 0.7993], ["Ba", 0.3586, 0.7862, 0.9429], ["O", 0.9517, 0.4067, 0.7536], ["O", 0.1714, 0.3406, 0.9646], ["O", 0.7261, 0.3303, 0.5629], ["O", 0.8536, 0.4812, 0.8623], ["Nb", 0.0462, 0.3834, 0.947], ["Ba", 0.1204, 0.7823, 0.5789], ["Ba", 0.7671, 0.5224, 0.6537], ["O", 0.8541, 0.6765, 0.5649], ["O", 0.8854, 0.234, 0.6945], ["Ba", 0.1878, 0.7743, 0.6535], ["O", 0.6999, 0.996, 0.7595], ["O", 0.193, 0.5355, 0.9271], ["Ba", 0.999, 0.4388, 0.8302], ["O", 0.7009, 0.5854, 0.7321], ["O", 0.1159, 0.2853, 0.5631], ["Ba", 0.5929, 0.3211, 0.8794], ["O", 0.3468, 0.1654, 0.9643], ["Ba", 0.2805, 0.2294, 0.5893], ["O", 0.9918, 0.9785, 0.9638], ["O", 0.7608, 0.8633, 0.8116], ["O", 0.0048, 0.5149, 0.5656], ["Ba", 0.0168, 0.5882, 0.8982]]}, "definitions": "The barrier for holes is the channel's valence edge less the insulator's, and that for electrons is the insulator's conduction edge less the channel's. By our own rule, the glass's valence edge passes over one filled level for every 20 anions, which in oxides usually puts it 0.2 to 0.7 eV under the highest, and with nitrogen can put it further. Its conduction edge passes over up to as many empty levels that are spread over fewer than ten atoms.", "run_times": ["r²SCAN and HSE06 on the channel's crystal (4 atoms): 11 s on 16 vCPUs (Intel Xeon).", "melt, quench and vibrations of the glass with PET-MAD, 6 runs (92 atoms): 1,132 to 1,307 s each on 4 vCPUs (Intel Xeon).", "r²SCAN relaxation of the glass in the DFT code, 6 runs (92 atoms): 484 to 1,802 s each on 16 vCPUs (Intel Xeon).", "levels of the glass in the DFT code, once with HSE06 and twice with dielectric-dependent PBE0, 6 runs (92 atoms): 371 to 509 s each on 16 vCPUs (Intel Xeon).", "melt and quench of the insulator on the channel with PET-MAD, 10 runs (269 atoms): 1,080 to 2,506 s each on 16 vCPUs (AMD EPYC).", "r²SCAN relaxation of the stack in the DFT code, 10 runs (359 atoms): 585 to 1,638 s each on 16 vCPUs (Intel Xeon)."]}